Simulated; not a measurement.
{"fragment": "Rh(acac)3", "formula": "RhC15H21O6", "covered_by": "H*, 8 in the cell, or 5.1 a nm²", "abbreviations": {"acac": "acetylacetonate, C5H7O2"}, "face": "Rh(111)", "about": "Part of a network of reactions for the thermal atomic layer deposition of Rh on itself. The slab was cut from the crystal at rev-vdW-DF2's lattice (a = 3.811 Å), and is 6.6 Å thick, with its lowest 50% of atoms held. In rev-vdW-DF2's tests of this slab with Cl, CO and an adatom, a finer k-mesh than the energies' moved an energy of adsorption by up to 0.01 eV (0.6%), a wider cell (where the site was the same) by 0.04 eV (2.1%), and more held layers by 0.06 eV (3.0%), where the percentages are of those energies' mean size. The clean slab has no moment in rev-vdW-DF2, but r²SCAN+rVV10 has a magnetic state that is 3 meV an atom lower, which isn't used.", "method": "Plane-wave PAW DFT in our DFT code. rev-vdW-DF2 made the structures and vibrations, from starts that learned potentials proposed, and r²SCAN+rVV10, optB88-vdW and RPBE are single points on those structures. optB88-vdW is close kin to rev-vdW-DF2, so their agreement shows little. RPBE has no dispersion, so it binds large fragments too weakly, to the slab and to each other. A star marks what is adsorbed. Energies are electronic, with no zero-point energy unless they say so. PET-MAD ran with D3 dispersion. The slab is Rh100, with its lowest 50 atoms held, in a cell of 1.57 nm² by 27.5 Å, with a dipole correction. Its k-mesh is 2×2 shifted for structures and 3×3 for energies, which are extrapolated from a Gaussian smearing of 0.2 eV. Each energy had a search for lower electronic states. rev-vdW-DF2's also tested for a magnet, and the other methods have spin only where it found one. In a bond or a structure the slab's atoms are marked (s) and the layer's (l), and z is from the slab's highest atom under the layer alone. Atoms count as bonded within 1.22 times the sum of their covalent radii plus 0.1 Å, and hollows of different stacking aren't told apart. Wavenumbers are with the slab held still, so by the reduced mass the stretch of a bond to one of its atoms is too low, by up to about half where that atom is much the lighter. The layer is held still too, so the stretch of a heavy atom's bond to one of its light atoms can be several times too low. The layer's copies are spectators, and whatever the equation names is added to them. Every structure has that same count, which stay whole on the slab but are arranged anew, and its energy is taken against the layer alone, as its own search arranged it, which needn't be the lowest way. What is added can squeeze the spectators into the rest of a small cell, which can cost more than on a wide face at this coverage. Only a metal atom that is added, bare or in a complex, may bond to spectators, and not if one of its ligands is their like. Any other bond to one counts as another species, and so as another step. Whether such a layer would form, or last at a process's temperature, isn't tested here.", "the_layer_alone_in_rev-vdW-DF2": {"copies_by_their_bonds": {"H to 3 Rh": 8}}, "known_errors": ["Against 9 binding energies of H, O and small molecules on Ru, Rh and Ir, derived from measurements, the mean absolute error was 0.33 eV (29% of the mean size) in rev-vdW-DF2, 0.49 (43%) in r²SCAN+rVV10, 0.33 (29%) in optB88-vdW and 0.29 (25%) in RPBE. In rev-vdW-DF2, all of them were too strong. RPBE's error is mostly that of NH₃ and two alkanes, which it binds too weakly or not at all. In rev-vdW-DF2, 7 differences between them of over 0.2 eV (0.61 on average) were 25% off, and 100% had the right sign. So rev-vdW-DF2 missed our pass mark (0.2 eV and 25%, with differences under 50% off and 85% right in sign). Trends between faces are barely tested. No measured case had a halogen, a precursor or a large ligand, or was on Mo or a compound.", "In all 26 whole reactions that were checked against tabulated enthalpies (of metal halides, carbonyls and RuO₄), all four methods put the way from the gaseous precursor to the film too far uphill, by a mean 1.6 to 1.9 eV a molecule (47% to 57% of the mean size). Their spread doesn't show this error, and how it's shared among the steps is unknown.", "That check is of clean faces. Among spectators only two values were checked, water's binding among O on Ru and CO's barrier to burning among O on Rh (with 0.44 of a layer, against the measured 0.5), and the mean absolute error was 0.18 eV (20% of the mean size) in rev-vdW-DF2, 0.33 (37%) in r²SCAN+rVV10, 0.18 (21%) in optB88-vdW and 0.27 (30%) in RPBE. These are too few for a pass.", "A lower arrangement may exist. A fragment that is no step's reactant has seldom had such a start.", "Of 161 random states and tops on covered faces, a search twice as long from another seed found one lower by over 0.1 eV for 29 (18%), by 1.12 eV at most, and only a higher one for 25. It found one for 1 of the 2 that had none.", "In 14 random cases with no spin in the narrower cells, VASP's r²SCAN+rVV10 gave the saddles' heights over their two ends within 0.008 eV of this program's on average (1.0% of their mean size), and 0.04 eV at worst."], "search": "The learned potential PET-MAD relaxed 56 starts, and then 32 changes to the lowest. The starts brought the free molecule down onto the layer or into a hole in it, or took its poses from the clean face, so a lower form may lie behind a barrier. Another learned potential relaxed the lowest again. DFT relaxed 5 of the proposed structures.", "reaction": "Rh(acac)3(g) → Rh(acac)3*", "its_energy_eV": {"covered": {"rev-vdW-DF2": -2.34, "r²SCAN+rVV10": -3.19, "optB88-vdW": -2.42, "RPBE": 1.75, "range": "4.94 eV, 204% of their mean size (0.85 eV without RPBE)", "signs": "differ, but only by RPBE's"}, "clean": {"rev-vdW-DF2": -2.44, "r²SCAN+rVV10": -3.27, "optB88-vdW": -2.52, "RPBE": 1.55}}, "rise_from_the_clean_face_eV": {"rev-vdW-DF2": 0.1, "r²SCAN+rVV10": 0.08, "optB88-vdW": 0.1, "RPBE": 0.2, "range": "0.12 eV, 100% of their mean size (0.02 eV without RPBE)", "signs": "agree"}, "in_rev-vdW-DF2": {"bonded": "C to 1 Rh (×5); O to 1 Rh (×3)", "bonded_on_the_clean_face": "C to 1 Rh (×5); O to 1 Rh (×3)", "bonds_to_the_slab_Å": {"C8–Rh(s)": [2.18], "C10–Rh(s)": [2.17], "O15–Rh(s)": [2.03], "C34–Rh(s)": [2.15], "O35–Rh(s)": [2.08], "C36–Rh(s)": [2.16], "C38–Rh(s)": [2.18], "O43–Rh(s)": [2.19]}, "own_bonds_Å": {"C2–C6": 1.5, "Rh1–O7": 2.04, "C6–O7": 1.27, "C6–C8": 1.45, "C8–C10": 1.49, "C10–C11": 1.52, "Rh1–O15": 2.08, "C10–O15": 1.41, "C16–C20": 1.51, "Rh1–O21": 2.01, "C20–O21": 1.28, "C20–C22": 1.4, "C22–C24": 1.41, "C24–C25": 1.51, "Rh1–O29": 2.01, "C24–O29": 1.28, "C30–C34": 1.52, "Rh1–O35": 2.05, "C34–O35": 1.41, "C34–C36": 1.47, "C36–C38": 1.45, "C38–C39": 1.51, "Rh1–O43": 2.07, "C38–O43": 1.38}, "bader_charge_e": -0.68, "bader_charges_e": {"Rh1": 1.36, "C2": 0.01, "C6": 0.79, "O7": -1.05, "C8": -0.12, "C10": 0.42, "C11": 0.03, "O15": -0.95, "C16": 0.02, "C20": 0.72, "O21": -1.05, "C22": -0.05, "C24": 0.76, "C25": 0.02, "O29": -1.04, "C30": 0.02, "C34": 0.43, "O35": -0.96, "C36": -0.07, "C38": 0.48, "C39": 0.02, "O43": -0.97}, "work_function_eV": {"the_layer_alone": 5.48, "with_it": 3.95}, "wavenumbers_cm-1": "35 50 52 62 73 78 89 95 102 107 113 118 160 170 177 185 192 201 210 214 227 233 236 244 251 260 263 266 273 294 310 320 331 373 382 390 428 430 433 450 463 474 504 538 541 553 584 595 622 629 651 657 674 681 768 796 799 812 813 866 903 925 928 939 940 983 987 988 996 1003 1004 1010 1012 1017 1018 1040 1055 1132 1151 1166 1184 1189 1225 1256 1313 1330 1336 1338 1342 1346 1348 1380 1385 1399 1402 1407 1411 1412 1417 1417 1419 1421 1422 1427 1454 1461 1507 1541 2802 2860 2911 2919 2926 2938 2953 2954 2985 2994 3002 3008 3009 3010 3013 3022 3030 3032 3052 3054 3112", "to_the_nearest_spectators_Å": ["H13–H(l) 2.38", "H12–H(l) 2.65", "H37–H(l) 2.78"], "structure_Å": "Rh1 0.00 0.00 3.08; C2 3.15 2.74 3.47; H3 4.04 2.93 2.86; H4 3.41 2.76 4.54; H5 2.43 3.55 3.29; C6 2.50 1.43 3.13; O7 1.53 1.08 3.88; C8 3.06 0.60 2.08; H9 4.16 0.77 2.08; C10 2.73 -0.86 2.04; C11 3.33 -1.73 3.13; H12 3.12 -2.79 2.93; H13 4.42 -1.59 3.19; H14 2.87 -1.46 4.09; O15 1.34 -1.09 1.93; C16 -2.56 1.17 6.31; H17 -2.97 0.63 7.17; H18 -3.38 1.55 5.69; H19 -1.99 2.04 6.67; C20 -1.66 0.30 5.46; O21 -1.21 0.90 4.42; C22 -1.41 -1.02 5.84; H23 -1.91 -1.38 6.74; C24 -0.54 -1.93 5.20; C25 -0.40 -3.33 5.72; H26 0.66 -3.59 5.81; H27 -0.90 -3.47 6.69; H28 -0.84 -4.03 4.99; O29 0.16 -1.69 4.16; C30 -1.18 3.61 2.97; H31 -2.07 4.25 2.98; H32 -1.00 3.22 3.99; H33 -0.32 4.23 2.67; C34 -1.36 2.45 2.02; O35 -0.20 1.67 1.90; C36 -2.60 1.66 2.12; H37 -3.45 2.22 2.53; C38 -2.76 0.23 2.14; C39 -3.98 -0.35 2.81; H40 -4.84 0.32 2.75; H41 -4.25 -1.33 2.36; H42 -3.73 -0.56 3.87; O43 -1.71 -0.68 2.13; Rh(s) 2.44 1.10 0.05; Rh(s) 3.65 -1.28 0.12; Rh(s) 1.03 -1.30 -0.07; Rh(s) -1.63 3.31 0.07; Rh(s) -0.24 1.05 -0.09; Rh(s) -3.03 0.99 0.11; Rh(s) -1.65 -1.29 0.03; H(l) 5.10 -2.06 0.96; H(l) 3.74 -4.44 0.95; H(l) -5.71 2.54 0.95"}, "run_times": ["a search for a fragment's layers with the learned potential PET-MAD (137 atoms): 1,607 s on 16 vCPUs (AMD EPYC).", "anneals by molecular dynamics, and relaxations with a learned potential, and not DFT (108 atoms): 67 s on one shared H100.", "relaxations with a learned potential, and not DFT, 2 runs (108 to 151 atoms): 1 to 2 s each on one shared H100.", "rev-vdW-DF2 relaxation of a slab in our DFT code, 9 runs (108 to 151 atoms): 54 to 908 s each on 16 vCPUs (AMD EPYC, Intel Xeon).", "rev-vdW-DF2 single point on a slab in our DFT code, with a search for lower electronic states, 4 runs (108 to 151 atoms): 49 to 974 s each on 16 vCPUs (AMD EPYC).", "a search for a fragment's poses with the learned potential PET-MAD (143 atoms): 920 s on 16 vCPUs (AMD EPYC).", "a search for a fragment's poses among spectators with the learned potential PET-MAD, 2 runs (151 atoms): 548 to 748 s each on 16 vCPUs (AMD EPYC).", "r²SCAN+rVV10 single point on a slab in our DFT code, with a search for lower electronic states, 2 runs (108 to 151 atoms): 271 to 449 s each on 16 vCPUs (AMD EPYC).", "optB88-vdW single point on a slab in our DFT code, with a search for lower electronic states, 2 runs (108 to 151 atoms): 90 to 171 s each on 16 vCPUs (AMD EPYC).", "RPBE single point on a slab in our DFT code, with a search for lower electronic states, 2 runs (108 to 151 atoms): 97 to 100 s each on 16 vCPUs (AMD EPYC).", "rev-vdW-DF2 force constants of an adsorbate by finite differences in our DFT code, 8 runs (151 atoms): 1,009 to 1,958 s each on 16 vCPUs (AMD EPYC, Intel Xeon)."]}